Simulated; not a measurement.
{"material": "amorphous SiO₂/largely crystalline HfO₂ with an oxide layer of 75% Nb and 25% Ga", "family": "dipole layers between amorphous silica and largely crystalline hafnia", "design": {"dopant": "Ga", "codopant": "Nb", "share": 75}, "added_cations_1e14_per_cm2": {"Ga": 1.81, "Nb": 5.44}, "method": "Learned potentials made this structure. NEP89 quenched the two films, and PET-MAD relaxed them, and then, with every mass set to 25 u, melted the middle of the stack at 5000 K, held it at 3200 K for 4.5 ps, cooled it to 1400 K in 9 ps and then to 100 K, and relaxed it. r²SCAN at 500 eV (PAW, Γ point, dipole correction) then relaxed it for up to 12 steps, towards 0.12 eV/Å. Atoms tagged 0 stayed where the potentials put them, and those tagged 2 moved as one body. The undoped stacks' and crystalline oxides' values were calculated beforehand in the DFT code, with the same PAW files. A threshold shift is the vacuum step of a blank, which is the same stack with a layer of HfO₂, less this stack's.", "check_against_measurements": "This method missed its check: for six elements, differences between mean shifts were 0.32 V off, where 0.25 was allowed and predicting no change gives 0.44. That supports a large change's direction, and not its size. The other quantities are unchecked. No measured shift was compared for Ga. No measured shift was compared for Nb.", "limits": "There is no silicon channel, gate metal or fixed charge, and the layer was put at the interface by hand. The potentials have no explicit long-range electrostatics. PET-MAD's energies favour large dipoles more than r²SCAN's do, so it probably exaggerates differences between layers. The slab's free faces can set its gap. The melt's height is fixed by an assumed volume for each oxide, which the added thickness mostly repeats.", "note": "This is one small glass. Its step scatters from glass to glass by 0.6 to 1.2 V, depending on the layer, so only the mean of many is a prediction. A state's shares are as the DFT code divides it among the atoms, and another division would give other shares.", "zero_of_the_shifts": "The blank only adds HfO₂ to HfO₂, which should shift nothing, yet its vacuum step lies 0.26 ± 0.05 V from that of the stack with no layer, for an unknown cause. So the zero of these shifts is unsure by about that much, and those from the blank were mostly more negative than the measured ones. This layer's mean shift is negative from the blank and positive from the stack with no layer, so the calculation doesn't show which way it moves a threshold.", "threshold_shift_of_all_cells_V": {"mean": -0.053, "standard_error": 0.064, "cells": 125, "mean_from_the_stack_with_no_layer": 0.201}, "r2SCAN": {"vacuum_step_hafnia_less_silica_eV": -1.838, "slab_gap_eV": 3.498, "highest_filled_state_shares": {"O": 0.94, "Si": 0.0, "Hf": 0.05, "Nb": 0.01, "Ga": 0.0}, "lowest_empty_state_shares": {"O": 0.31, "Si": 0.02, "Hf": 0.02, "Nb": 0.64, "Ga": 0.01}, "threshold_shift_V": -0.019, "largest_force_left_eV_per_angstrom": 0.068, "dopants": {"Ga": {"effective_coordination_number": 4.41, "oxygen_bond_angstrom": 1.907, "share_of_its_oxygens_on_Si": 0.11, "share_of_its_oxygens_on_Hf": 0.67}, "Nb": {"effective_coordination_number": 4.91, "oxygen_bond_angstrom": 1.943, "share_of_its_oxygens_on_Si": 0.29, "share_of_its_oxygens_on_Hf": 0.61}}, "Si_O_Si_bridges": 43, "oxygens_on_one_Si": 10, "O_O_bonds": 0}, "structure_from_the_learned_potentials": {"cell_angstrom": [10.5, 10.5, 30.0], "elements": "O O Si O Si O O O O O Si Si O O O O O O O Si O O Si O O O O O Si O O O O Si O Si O Si O O Si O O O Si O O O Si O Si Si Si Si Si O O O O O O O O O Si Si Si Si O Si O Si Hf O O O Hf Hf O O O O O O Hf Hf O O O O O O O O O O O O O O O Hf Hf O O Hf Hf O O Hf Hf O O O Hf O O Hf Hf Hf O Hf O O O O O Hf O O Hf Hf O Hf O O O O Hf Hf O O Hf Hf O O Nb Nb O O Ga O O O Nb O O Nb O O O O Ga O Nb O Nb O O O", "tags": "00010011011110000011101100110101000001010110010010111111110011111000000011221221212122212111122122222211211112222122112211212112221121111212111211111111111111111111111111", "positions_angstrom": [[3.497, 2.172, 6.506], [4.709, 10.22, 8.833], [0.591, 2.062, 8.868], [7.444, 2.589, 9.302], [2.102, 1.363, 6.516], [1.678, 7.81, 5.408], [9.458, 6.519, 10.85], [2.976, 3.384, 11.676], [9.574, 1.588, 8.524], [8.29, 0.788, 10.939], [6.829, 3.915, 9.917], [9.475, 9.616, 14.824], [5.434, 3.714, 10.689], [1.025, 2.388, 5.851], [9.637, 4.157, 6.599], [4.038, 8.484, 6.06], [7.383, 0.137, 8.475], [5.687, 0.768, 6.666], [5.102, 8.058, 10.691], [4.23, 4.414, 11.478], [6.994, 6.75, 11.86], [10.448, 8.305, 9.141], [4.6, 1.013, 9.797], [7.9, 4.461, 11.011], [1.365, 6.654, 7.789], [8.922, 6.267, 8.22], [7.752, 8.114, 9.774], [2.387, 7.857, 10.056], [2.509, 8.99, 6.166], [6.935, 9.355, 12.011], [2.26, 10.498, 5.641], [3.18, 1.032, 10.513], [4.19, 7.248, 8.437], [8.236, 1.189, 9.343], [9.948, 6.637, 5.873], [6.011, 10.142, 7.807], [7.526, 5.428, 6.179], [3.89, 7.217, 10.013], [5.747, 3.474, 6.581], [4.281, 3.951, 17.224], [4.978, 2.168, 7.12], [0.876, 2.136, 10.464], [9.798, 5.699, 15.772], [4.911, 2.234, 8.764], [9.001, 5.64, 6.728], [2.825, 2.133, 18.774], [5.216, 6.1, 6.541], [1.629, 1.094, 8.065], [8.718, 1.241, 15.692], [0.963, 3.523, 8.228], [5.205, 4.767, 14.436], [9.16, 7.316, 9.45], [6.944, 0.467, 11.854], [2.204, 1.961, 11.397], [6.688, 8.094, 11.036], [3.775, 5.748, 10.681], [4.925, 4.808, 12.871], [4.571, 6.591, 17.405], [6.573, 4.87, 8.634], [2.074, 9.091, 7.719], [6.608, 1.128, 13.307], [5.711, 0.936, 10.937], [8.75, 5.667, 13.338], [4.659, 1.434, 16.803], [8.321, 5.812, 11.788], [6.244, 4.941, 7.027], [4.938, 7.596, 7.069], [1.471, 7.997, 8.714], [6.199, 8.6, 7.341], [1.042, 6.544, 6.19], [1.518, 5.007, 5.906], [0.704, 3.779, 6.626], [9.968, 9.093, 20.42], [6.366, 2.273, 18.731], [6.379, 6.489, 22.777], [9.879, 3.966, 22.587], [8.024, 6.091, 18.756], [8.129, 5.374, 23.069], [8.125, 9.253, 24.523], [6.5, 5.658, 14.936], [6.379, 3.965, 22.585], [4.576, 5.045, 20.962], [2.879, 6.488, 22.778], [8.036, 4.477, 17.195], [4.628, 5.375, 23.069], [1.127, 0.126, 23.055], [8.132, 6.814, 24.589], [2.773, 5.174, 19.007], [9.878, 1.246, 22.769], [1.183, 7.871, 20.934], [8.096, 9.827, 20.971], [8.236, 2.612, 20.682], [0.551, 9.645, 14.581], [4.626, 9.254, 24.526], [4.629, 6.813, 24.592], [1.044, 5.152, 20.929], [6.376, 9.217, 22.573], [4.627, 4.0, 24.538], [9.879, 6.491, 22.767], [4.626, 1.558, 24.583], [9.879, 9.22, 22.571], [6.379, 7.964, 24.159], [4.677, 6.391, 19.456], [4.722, 10.419, 20.808], [2.879, 9.215, 22.572], [6.27, 3.436, 17.129], [9.834, 3.77, 20.449], [10.047, 5.203, 18.713], [4.604, 7.867, 20.87], [1.127, 5.374, 23.068], [9.879, 7.962, 24.154], [1.129, 4.0, 24.54], [1.128, 1.558, 24.586], [9.284, 7.378, 19.725], [2.879, 7.963, 24.16], [2.878, 1.241, 22.767], [6.565, 7.33, 19.453], [2.874, 3.668, 20.427], [9.878, 2.707, 24.167], [6.378, 2.707, 24.165], [3.814, 5.419, 15.018], [10.169, 4.019, 16.957], [8.127, 4.0, 24.541], [8.107, 5.125, 20.716], [2.877, 3.964, 22.584], [1.099, 2.593, 20.656], [8.923, 0.534, 14.213], [4.627, 0.125, 23.053], [1.124, 6.813, 24.589], [6.378, 1.241, 22.771], [4.732, 1.057, 18.987], [1.047, 6.576, 19.386], [8.128, 1.558, 24.587], [2.925, 8.996, 20.544], [2.89, 7.6, 19.066], [6.213, 4.862, 18.875], [9.718, 0.216, 19.23], [1.127, 9.253, 24.525], [6.501, 3.541, 20.478], [8.128, 0.128, 23.054], [4.617, 2.538, 20.5], [1.698, 4.083, 16.761], [6.332, 9.062, 20.449], [2.878, 2.707, 24.163], [1.82, 1.156, 12.758], [6.215, 9.875, 15.617], [2.174, 8.972, 17.508], [5.607, 0.981, 14.973], [8.76, 8.216, 14.503], [2.135, 1.764, 15.505], [7.177, 9.2, 17.078], [0.608, 8.539, 18.513], [1.823, 6.954, 16.922], [1.33, 0.282, 17.586], [8.3, 6.426, 15.085], [4.067, 0.42, 14.079], [9.809, 2.358, 15.93], [0.746, 1.182, 19.149], [3.412, 9.911, 18.689], [5.514, 3.27, 15.017], [8.895, 10.148, 16.392], [6.29, 9.928, 18.555], [3.002, 2.591, 16.941], [2.78, 9.413, 15.781], [3.151, 5.609, 16.771], [1.284, 10.443, 20.749], [2.169, 0.311, 14.482], [7.27, 1.808, 16.086], [10.227, 2.72, 18.585], [7.766, 7.419, 16.938]]}, "structure_after_r2SCAN": {"cell_angstrom": [10.5, 10.5, 30.0], "elements": "O O Si O Si O O O O O Si Si O O O O O O O Si O O Si O O O O O Si O O O O Si O Si O Si O O Si O O O Si O O O Si O Si Si Si Si Si O O O O O O O O O Si Si Si Si O Si O Si Hf O O O Hf Hf O O O O O O Hf Hf O O O O O O O O O O O O O O O Hf Hf O O Hf Hf O O Hf Hf O O O Hf O O Hf Hf Hf O Hf O O O O O Hf O O Hf Hf O Hf O O O O Hf Hf O O Hf Hf O O Nb Nb O O Ga O O O Nb O O Nb O O O O Ga O Nb O Nb O O O", "tags": "00010011011110000011101100110101000001010110010010111111110011111000000011221221212122212111122122222211211112222122112211212112221121111212111211111111111111111111111111", "positions_angstrom": [[3.497, 2.172, 6.506], [4.709, 10.22, 8.833], [0.591, 2.062, 8.868], [7.453, 2.588, 9.328], [2.102, 1.363, 6.516], [1.678, 7.81, 5.408], [9.477, 6.505, 10.841], [3.004, 3.432, 11.695], [9.574, 1.588, 8.524], [8.363, 0.751, 10.907], [6.832, 3.919, 9.918], [9.705, 9.644, 14.759], [5.422, 3.694, 10.652], [1.025, 2.388, 5.851], [9.637, 4.157, 6.599], [4.038, 8.484, 6.06], [7.383, 0.137, 8.475], [5.687, 0.768, 6.666], [5.122, 8.044, 10.702], [4.261, 4.448, 11.447], [7.046, 6.776, 11.903], [10.448, 8.305, 9.141], [4.631, 1.015, 9.799], [7.881, 4.472, 11.029], [1.365, 6.654, 7.789], [8.922, 6.267, 8.22], [7.757, 8.102, 9.78], [2.393, 7.874, 10.055], [2.509, 8.99, 6.166], [6.957, 9.362, 12.012], [2.26, 10.498, 5.641], [3.224, 1.071, 10.531], [4.19, 7.248, 8.437], [8.236, 1.189, 9.343], [9.948, 6.637, 5.873], [6.011, 10.142, 7.807], [7.526, 5.428, 6.179], [3.896, 7.237, 10.009], [5.747, 3.474, 6.581], [4.65, 4.105, 17.066], [4.978, 2.168, 7.12], [0.903, 2.168, 10.458], [10.264, 5.836, 15.541], [4.911, 2.234, 8.764], [9.001, 5.64, 6.728], [3.209, 2.322, 18.629], [5.216, 6.1, 6.541], [1.629, 1.094, 8.065], [8.968, 1.352, 15.5], [0.963, 3.523, 8.228], [5.361, 4.799, 14.325], [9.166, 7.312, 9.448], [7.019, 0.462, 11.809], [2.238, 2.017, 11.377], [6.707, 8.093, 11.05], [3.771, 5.759, 10.648], [5.061, 4.906, 12.767], [4.913, 6.774, 17.214], [6.573, 4.87, 8.634], [2.074, 9.091, 7.719], [6.82, 1.219, 13.221], [5.767, 0.921, 10.913], [8.815, 5.637, 13.334], [4.923, 1.518, 16.67], [8.347, 5.815, 11.793], [6.244, 4.941, 7.027], [4.938, 7.596, 7.069], [1.471, 7.997, 8.714], [6.199, 8.6, 7.341], [1.042, 6.544, 6.19], [1.518, 5.007, 5.906], [0.704, 3.779, 6.626], [10.388, 9.28, 20.239], [6.73, 2.528, 18.452], [6.801, 6.664, 22.589], [10.301, 4.141, 22.399], [8.432, 6.294, 18.601], [8.551, 5.549, 22.881], [8.546, 9.428, 24.335], [6.68, 5.509, 15.012], [6.801, 4.14, 22.398], [5.013, 5.227, 20.757], [3.3, 6.664, 22.591], [8.421, 4.81, 16.82], [5.05, 5.55, 22.881], [1.549, 0.301, 22.867], [8.554, 6.989, 24.401], [3.184, 5.336, 18.831], [10.3, 1.421, 22.581], [1.592, 8.049, 20.749], [8.512, 9.993, 20.781], [8.627, 2.803, 20.451], [0.796, 9.714, 14.638], [5.048, 9.429, 24.339], [5.05, 6.988, 24.404], [1.451, 5.329, 20.726], [6.798, 9.392, 22.386], [5.048, 4.175, 24.35], [10.3, 6.667, 22.579], [5.048, 1.733, 24.396], [10.301, 9.395, 22.384], [6.801, 8.139, 23.972], [5.092, 6.588, 19.268], [5.137, 10.61, 20.644], [3.3, 9.39, 22.385], [6.624, 3.697, 16.83], [10.242, 3.948, 20.26], [10.406, 5.348, 18.501], [5.006, 8.047, 20.681], [1.549, 5.549, 22.88], [10.301, 8.137, 23.966], [1.551, 4.175, 24.352], [1.55, 1.733, 24.398], [9.728, 7.543, 19.541], [3.3, 8.138, 23.972], [3.299, 1.416, 22.58], [6.984, 7.524, 19.315], [3.276, 3.837, 20.249], [10.3, 2.883, 23.979], [6.8, 2.882, 23.978], [4.004, 5.519, 14.901], [10.558, 4.142, 16.745], [8.549, 4.175, 24.354], [8.51, 5.31, 20.542], [3.298, 4.14, 22.396], [1.496, 2.772, 20.495], [9.177, 0.551, 14.072], [5.048, 0.3, 22.866], [1.545, 6.988, 24.402], [6.8, 1.416, 22.583], [5.141, 1.25, 18.808], [1.412, 6.763, 19.178], [8.55, 1.733, 24.4], [3.33, 9.172, 20.37], [3.283, 7.784, 18.895], [6.648, 5.076, 18.64], [10.126, 0.423, 19.077], [1.549, 9.428, 24.338], [6.899, 3.741, 20.255], [8.55, 0.303, 22.866], [5.037, 2.724, 20.319], [2.057, 4.184, 16.616], [6.732, 9.257, 20.288], [3.3, 2.882, 23.976], [1.861, 1.204, 12.732], [6.451, 9.99, 15.512], [2.556, 9.149, 17.37], [5.787, 1.078, 14.849], [9.015, 8.217, 14.489], [2.446, 1.882, 15.371], [7.465, 9.338, 16.92], [0.987, 8.764, 18.366], [2.08, 7.042, 16.901], [1.739, 0.461, 17.412], [8.592, 6.37, 15.117], [4.268, 0.506, 13.912], [10.069, 2.47, 15.764], [1.164, 1.363, 18.984], [3.802, 10.107, 18.539], [5.569, 3.252, 14.821], [9.116, 10.286, 16.286], [6.653, 10.125, 18.402], [3.367, 2.729, 16.77], [3.122, 9.464, 15.632], [3.465, 5.767, 16.679], [1.697, 10.632, 20.579], [2.392, 0.4, 14.393], [7.532, 1.995, 15.83], [10.639, 2.896, 18.405], [8.075, 7.548, 16.844]]}, "run_times": ["melt and quench of 2 cells with the learned potential PET-MAD, 64 runs (170 atoms): 2,083 to 6,668 s each on 4 vCPUs (AMD EPYC, Intel Xeon).", "r²SCAN relaxation, 128 runs (170 atoms): 102 to 1,479 s each on 16 vCPUs (AMD EPYC, Intel Xeon).", "HSE06 single point, 4 runs (170 atoms): 487 to 857 s each on 16 vCPUs (AMD EPYC, Intel Xeon)."]}